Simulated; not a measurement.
{"step": "MoO2I2* → MoOI2* + O*", "covered_by": "H*, 12 in the cell, or 10.8 a nm²", "face": "Mo(321)", "about": "Part of a network of reactions for the thermal atomic layer deposition of Mo on itself. The slab was cut from the crystal at rev-vdW-DF2's lattice (a = 3.149 Å), and is 8.2 Å thick, with its lowest 45% of atoms held. It has narrow (110) terraces, between close-packed steps. In rev-vdW-DF2's tests of this slab with Cl, CO and an adatom, a finer k-mesh than the energies' moved an energy of adsorption by up to 0.02 eV (0.9%), a wider cell (where the site was the same) by 0.010 eV (0.5%), and more held layers by 0.007 eV (0.4%), where the percentages are of those energies' mean size.", "method": "Plane-wave PAW DFT in our DFT code. rev-vdW-DF2 made the structures and vibrations, from starts that learned potentials proposed, and r²SCAN+rVV10, optB88-vdW and RPBE are single points on those structures. optB88-vdW is close kin to rev-vdW-DF2, so their agreement shows little. RPBE has no dispersion, so it binds large fragments too weakly, to the slab and to each other. A star marks what is adsorbed. Energies are electronic, with no zero-point energy unless they say so. PET-MAD ran with D3 dispersion. The slab is Mo66, with its lowest 30 atoms held, in a cell of 1.11 nm² by 25 Å, with a dipole correction. Its k-mesh is 2×2 shifted for structures and 3×3 for energies, which are extrapolated from a Gaussian smearing of 0.2 eV. Each energy had a search for lower electronic states. rev-vdW-DF2's also tested for a magnet, and the other methods have spin only where it found one. In a bond or a structure the slab's atoms are marked (s) and the layer's (l), and z is from the slab's highest atom under the layer alone. Atoms count as bonded within 1.22 times the sum of their covalent radii plus 0.1 Å, and hollows of different stacking aren't told apart. Wavenumbers are with the slab held still, so by the reduced mass the stretch of a bond to one of its atoms is too low, by up to about half where that atom is much the lighter. The layer is held still too, so the stretch of a heavy atom's bond to one of its light atoms can be several times too low. The layer's copies are spectators, and whatever the equation names is added to them. Every structure has that same count, which stay whole on the slab but are arranged anew, and its energy is taken against the layer alone, as its own search arranged it, which needn't be the lowest way. What is added can squeeze the spectators into the rest of a small cell, which can cost more than on a wide face at this coverage. Only a metal atom that is added, bare or in a complex, may bond to spectators, and not if one of its ligands is their like. Any other bond to one counts as another species, and so as another step. Whether such a layer would form, or last at a process's temperature, isn't tested here. Each reactant and product is at its lowest found, in a cell of its own with the whole layer. But MoO2I2* was sought by landing the free molecule, so a lower form may lie behind a barrier. A path may pass through such a form, and the values still count from the given one.", "the_layer_alone_in_rev-vdW-DF2": {"copies_by_their_bonds": {"H to 3 Mo": 6, "H to 2 Mo": 6}}, "search": "The learned potential PET-MAD began 18 scans and 40 guesses with the bonds half made, tried tops in 80 further arrangements of the spectators, and refined the lowest. DFT tried 4 of its lowest paths, and a lower one may exist. Moves between sites, of the spectators too, are taken to be faster than the step.", "known_errors": ["Against 15 barriers of small molecules on Ru, Rh, Ir and NiAl, derived from measurements (three are those of functionals that match molecular beams, one of them RPBE), the mean absolute error was 0.41 eV (46% of the mean size) in rev-vdW-DF2, 0.50 (55%) in r²SCAN+rVV10, 0.35 (39%) in optB88-vdW and 0.16 (18%) in RPBE. On average rev-vdW-DF2 put the 7 from the gas 0.56 eV (77%) too low, the 5 splittings on the surface 0.29 eV (31%) too low and the 3 recombinations 0.28 eV (22%) too high. In rev-vdW-DF2, 29 differences between them of over 0.2 eV (0.87 on average) were 58% off, and 86% had the right sign. So rev-vdW-DF2 missed our pass mark (0.2 eV and 25%, with differences under 50% off and 85% right in sign). RPBE met it. Trends between faces are barely tested. No measured case had a halogen, a precursor or a large ligand, or was on Mo or a silicide.", "In all 26 whole reactions that were checked against tabulated enthalpies (of metal halides, carbonyls and RuO₄), all four methods put the way from the gaseous precursor to the film too far uphill, by a mean 1.6 to 1.9 eV a molecule (47% to 57% of the mean size). Their spread doesn't show this error, and how it's shared among the steps is unknown.", "That check is of clean faces. Among spectators only two values were checked, water's binding among O on Ru and CO's barrier to burning among O on Rh (with 0.44 of a layer, against the measured 0.5), and the mean absolute error was 0.18 eV (20% of the mean size) in rev-vdW-DF2, 0.33 (37%) in r²SCAN+rVV10, 0.18 (21%) in optB88-vdW and 0.27 (30%) in RPBE. These are too few for a pass.", "A lower arrangement may exist. A fragment that is no step's reactant has seldom had such a start.", "Of 161 random states and tops on covered faces, a search twice as long from another seed found one lower by over 0.1 eV for 29 (18%), by 1.12 eV at most, and only a higher one for 25. It found one for 1 of the 2 that had none.", "In 14 random cases with no spin in the narrower cells, VASP's r²SCAN+rVV10 gave the saddles' heights over their two ends within 0.008 eV of this program's on average (1.0% of their mean size), and 0.04 eV at worst."], "outcome": "The top is a saddle that was converged on DFT's forces, with a negative curvature along its mode. DFT relaxations from its two sides gave the structures before and after it. Those could stop at 0.05 eV/Å, so either may be a shelf and no true minimum.", "top_above_the_reactants_eV": {"covered": {"rev-vdW-DF2": 0.58, "r²SCAN+rVV10": 0.65, "optB88-vdW": 0.62, "RPBE": 0.41, "range": "0.24 eV, 42% of their mean size (0.07 eV without RPBE)"}, "clean": {"rev-vdW-DF2": 0.19, "r²SCAN+rVV10": 0.18, "optB88-vdW": 0.15, "RPBE": 0.09}}, "top_above_the_free_molecule_eV": {"covered": {"rev-vdW-DF2": -4.72, "r²SCAN+rVV10": -5.2, "optB88-vdW": -4.42, "RPBE": -2.29, "range": "2.91 eV, 70% of their mean size (0.78 eV without RPBE)", "signs": "agree"}, "clean": {"rev-vdW-DF2": -6.87, "r²SCAN+rVV10": -7.63, "optB88-vdW": -6.74, "RPBE": -4.72}}, "rise_of_the_top_from_the_clean_face_eV": {"rev-vdW-DF2": 2.15, "r²SCAN+rVV10": 2.43, "optB88-vdW": 2.33, "RPBE": 2.43, "range": "0.28 eV, 12% of their mean size (0.28 eV without RPBE)", "signs": "agree"}, "entrance": "PET-MAD pressed the molecule through the layer onto the slab and lifted it off in several ways, and DFT relaxed only the highest point of the lowest one or two, with the height of its centre held and springs that keep its bonds from stretching far, which can raise it. A point whose layer then moved by over 0.8 Å is passed over, so the easiest way in may be lower. It lay 3.5 Å from the slab, and at -0.42 eV against the free molecule in rev-vdW-DF2. So no clear barrier over the gas was seen, but the potential may hide one further in.", "rates": {"about": "By transition-state theory, at kT/h over the highest in free energy of the top and the two sides, with no tunnelling, diffusion or count of equivalent paths. Where two fragments meet, a constant is per site, and is to be multiplied by both coverages. The adsorbate's atoms vibrate harmonically on a rigid slab, with imaginary modes and those under 50 cm⁻¹ raised to that, which understates the entropy of what is loosely bound. They leave out the layer's own vibrations and the entropy of its arrangements. The products apart have no energy here, so no rise to them is counted.", "°C": [200, 300, 400], "forward": {"rev-vdW-DF2_zero_point_change_to_the_top_eV": -0.03, "rev-vdW-DF2_prefactor_over_the_top_at_300_°C_per_s": "1.4e+13", "log10_rate_constant_per_s": {"rev-vdW-DF2": [7.2, 8.3, 9.1], "r²SCAN+rVV10": [6.5, 7.7, 8.5], "optB88-vdW": [6.8, 8.0, 8.8], "RPBE": [9.0, 9.8, 10.3], "range": [2.5, 2.1, 1.8], "range_without_RPBE": [0.7, 0.6, 0.6]}}, "from_the_gas": {"about": "Of an ideal gas that is trapped at every collision, and then either leaves or takes this step, on 15 sites a nm². It assumes a free way to where the path begins, which may be a ready hole in the layer, so the real chance may be orders of magnitude lower.", "collisions_per_site_and_s_at_10_Pa": [4100.0, 3800.0, 3500.0], "log10_chance_per_collision_if_the_way_in_is_free": {"rev-vdW-DF2": [0.0, 0.0, 0.0], "r²SCAN+rVV10": [0.0, 0.0, 0.0], "optB88-vdW": [0.0, 0.0, 0.0], "RPBE": [0.0, 0.0, 0.0], "range": [0.0, 0.0, 0.0], "range_without_RPBE": [0.0, 0.0, 0.0]}}}, "in_rev-vdW-DF2": {"apart": {"MoO2I2*": "Mo to 5 Mo; I to 3 Mo; I to 1 Mo; O to 2 Mo; O to 3 Mo"}, "along_the_path": {"before": {"eV_against_the_top_on_the_structures_mesh": -0.47, "parting_Mo1–O4_Å": 2.12, "bonded": "Mo to 6 Mo; I to 1 Mo; I to 3 Mo; O to 3 Mo; O to 2 Mo"}, "top": {"eV_against_the_top_on_the_structures_mesh": 0.0, "parting_Mo1–O4_Å": 2.5, "bonded": "Mo to 6 Mo; I to 3 Mo (×2); O to 2 Mo (×2)"}, "after": {"eV_against_the_top_on_the_structures_mesh": -0.75, "parting_Mo1–O4_Å": 3.48, "bonded": "Mo to 6 Mo; I to 1 Mo; I to 3 Mo; O to 2 Mo (×2)"}}, "at_the_top": {"bonds_to_the_slab_Å": {"Mo1–Mo(s)": [2.54, 2.57, 2.66, 2.91, 3.14, 3.16], "I2–Mo(s)": [2.84, 2.93, 2.98], "I3–Mo(s)": [2.83, 2.88, 3.06], "O4–Mo(s)": [1.91, 2.08], "O5–Mo(s)": [2.0, 2.11]}, "own_bonds_Å": {"Mo1–I2": 3.37, "Mo1–I3": 3.01, "Mo1–O4": 2.5, "Mo1–O5": 2.02}, "bader_charge_e": -2.06, "bader_charges_e": {"Mo1": 0.63, "I2": -0.34, "I3": -0.31, "O4": -1.01, "O5": -1.03}, "work_function_eV": {"the_layer_alone": 5.1, "with_it": 4.71}, "wavenumbers_cm-1": "91i 54 64 69 90 111 115 128 154 166 289 353 421 513 536", "to_the_nearest_spectators_Å": ["O4–H(l) 2.81", "O4–H(l) 2.82", "I2–H(l) 2.96"], "structure_Å": "Mo1 0.00 0.00 0.70; I2 0.61 3.04 2.01; I3 2.84 -0.08 1.70; O4 0.54 -2.40 1.18; O5 -1.73 -0.74 1.44; Mo(s) -1.05 0.43 -1.58; Mo(s) 0.95 -1.43 -1.65; Mo(s) -0.02 2.81 -0.75; Mo(s) 1.95 0.96 -0.84; Mo(s) -3.07 -0.21 0.06; Mo(s) -1.16 -2.18 0.00; Mo(s) 2.77 3.47 0.09; Mo(s) 0.84 5.31 0.09; Mo(s) 3.94 -0.89 -0.78; Mo(s) 4.79 1.57 0.02; Mo(s) 0.95 -3.93 0.12; H(l) -1.94 -3.70 0.88; H(l) 2.47 -4.45 1.23; H(l) 2.47 5.11 1.00"}}, "doubts": ["Some of these results are doubtful; see the notes after them."], "notes_on_the_results": {"doubts": ["On PET-MAD 24 of 56 starts of MoO2I2* broke up, so it may split where it reaches the slab, as most of those starts put it in a ready hole in the layer. Its state is only the lowest that stayed whole.", "On PET-MAD 84 of 112 starts of MoO2I2* on the clean face broke up, so it may split as it lands. Its state is only the lowest that stayed whole."]}, "run_times": ["a search for a fragment's layers with the learned potential PET-MAD (92 atoms): 1,230 s on 16 vCPUs (AMD EPYC).", "anneals by molecular dynamics, and relaxations with a learned potential, and not DFT (78 atoms): 112 s on one shared H100.", "relaxations with a learned potential, and not DFT (78 atoms): 1 s on one shared H100.", "rev-vdW-DF2 relaxation of a slab in our DFT code, 5 runs (78 atoms): 66 to 91 s each on 16 vCPUs (AMD EPYC).", "rev-vdW-DF2 single point on a slab in our DFT code, with a search for lower electronic states, 4 runs (78 to 83 atoms): 27 to 554 s each on 16 vCPUs (AMD EPYC).", "a search for a fragment's poses with the learned potential PET-MAD (71 atoms): 1,011 s on 16 vCPUs (AMD EPYC).", "a search for a step's saddles with the learned potential PET-MAD, 2 runs (71 to 83 atoms): 445 to 1,098 s each on 16 vCPUs (AMD EPYC).", "a search for a fragment's poses among spectators with the learned potential PET-MAD (83 atoms): 983 s on 16 vCPUs (Intel Xeon).", "rev-vdW-DF2 search for a saddle and its ends in our DFT code, with the learned potential PET-MAD choosing the steps (83 atoms): 1,872 s on 16 vCPUs (Intel Xeon).", "r²SCAN+rVV10 single point on a slab in our DFT code, with a search for lower electronic states, 2 runs (78 to 83 atoms): 158 to 621 s each on 16 vCPUs (AMD EPYC, Intel Xeon).", "optB88-vdW single point on a slab in our DFT code, with a search for lower electronic states, 2 runs (78 to 83 atoms): 53 to 64 s each on 16 vCPUs (AMD EPYC).", "RPBE single point on a slab in our DFT code, with a search for lower electronic states, 2 runs (78 to 83 atoms): 51 to 73 s each on 16 vCPUs (AMD EPYC, Intel Xeon).", "rev-vdW-DF2 force constants of an adsorbate by finite differences in our DFT code (83 atoms): 510 s on 16 vCPUs (Intel Xeon)."]}